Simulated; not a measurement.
{"formula": "CeIrSn", "space_group": "P-62m", "property": "magnetic moments under pressure", "method": {"name": "r²SCAN, from cells of slightly less and more volume with the shape and atoms relaxed, at 0 K", "program": "dft", "known_error": "In our tests of r²SCAN on three strongly magnetic metals, the net moment's fall with pressure was within 12% of the measured one in two of them, but three times too small in YFe₂, and in 29 crystals whose d ln m/d ln V was 1 or more, another meta-GGA found no magnetic order in half, and typically differed by a factor of two in the rest."}, "notes": ["The values leave out spin–orbit coupling.", "The remaining notes are on the crystal's structure and ground state.", "r²SCAN leaves the 4f electron of trivalent Ce at the Fermi level, which can make an insulator a metal. A partly filled 4f shell has several states in r²SCAN, and a calculation can end in one that is up to 0.1 eV per atom above the lowest.", "r²SCAN can give a metal moments that are too large, or that the real one lacks, and can choose the wrong order."], "caution": "Some of these results are doubtful; see the notes after them.", "structure": {"cell": {"a": 7.466, "c": 4.075}, "sites": [["Ce", "3f", 0.414, 0, 0], ["Ir", "1a", 0, 0, 0], ["Ir", "2d", "1/3", "2/3", 0.5], ["Sn", "3g", 0.7483, 0, 0.5]], "relaxed_in": "r²SCAN", "starting_structure": "a calculated one from the Materials Project"}, "values": {"log_moment_slope_with_log_volume": null, "hydrostatic_bulk_modulus_GPa": 125}, "ground_state": {"method": "r²SCAN", "program": "dft", "energy_above_hull_meV_per_atom": 0, "magnetic_order": "antiferromagnetic", "kind_of_order_is_decided_in_this_method": false}, "notes_on_the_results": {"notes": ["With 2% less and more volume (steps of 0.02 in ln V), and the shape and atoms relaxed, in the same magnetic order, the pressure changes by +2.62 and −2.38 GPa, which is a bulk modulus of 125 GPa. Each 1% of volume changes a by 0.35% and c by 0.30%.", "The integral of the spin density's size, which is 0.11 μB per atom, changes by −5.43% when squeezed and by +12.17% when stretched. Those make no single slope, as where the spin state changes. The squeezed side alone gives a d ln m/d ln V of 2.71 and the stretched side 6.08, and neither counts as a result.", "The remaining notes are on the crystal's structure and ground state.", "Learned potentials relaxed some other structures of this formula and put them higher, and DFT didn't calculate them, so one may still be lower.", "The magnetic order is undecided, since the states that were compared may fill their orbitals differently.", "In its magnetic order, a distortion shifts atoms by up to 0.06 Å, which is averaged out in the structure that is given."]}, "run_times": {"this_property": ["r²SCAN relaxation in a fixed cell, 6 runs (18 atoms, 240 k-points, spin-polarised): from 5.5 min (3 steps) to 11 min (4 steps) on 16 vCPUs (AMD EPYC), summing to 52 min."]}}